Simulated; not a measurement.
{"formula": "Cs2Rb2Sb2O5", "space_group": "Cm", "property": "relaxed structure and formation energy", "method": {"name": "r²SCAN+rVV10", "program": "dft"}, "notes": ["A learned potential took the relaxation's first steps, and DFT finished it. No distortion of lower symmetry was looked for, except any that an order of spins or orbitals brings, so the crystal may be unstable against one.", "The values with spin–orbit coupling rest on a further run, with no atom moved. All the others leave it out.", "The hull is built from a list of measured and predicted phases of these elements, in the same method. Most of those were relaxed by a learned potential and then loosely by DFT, which in a few left the potential's cell as it was.", "A label such as Cs1 counts that element's sites, in the structure's order.", "The formation energy is relative to bcc Cs, bcc Rb, rhombohedral Sb and O₂ molecules.", "Our list of phases has no other structure of this formula, so none was compared.", "The gap in r²SCAN+rVV10 is typically 20 to 30% too narrow, by our tests."], "structure": {"cell": {"a": 10.288, "b": 6.754, "c": 7.919, "beta": 98.64}, "sites": [["Cs", "2a", 0, 0, 0], ["Cs", "2a", 0.3271, 0, 0.3535], ["Rb", "2a", -0.0003, 0, 0.5105], ["Rb", "2a", 0.6593, 0, 0.6508], ["Sb", "2a", 0.3585, 0, 0.8433], ["Sb", "2a", 0.6574, 0, 0.1919], ["O", "2a", 0.5468, 0, 0.9611], ["O", "4b", 0.0834, 0.2827, 0.2993], ["O", "4b", 0.3773, 0.2193, 0.6962]], "relaxed_in": "r²SCAN+rVV10", "before_relaxation": {"source": "a calculated one from the Open Quantum Materials Database", "space_group": "Cm", "cell": {"a": 10.375, "b": 6.806, "c": 7.986, "beta": 97.37}, "sites": [["Cs", "2a", 0, 0, 0], ["Cs", "2a", 0.3337, 0, 0.3484], ["Rb", "2a", 0.0062, 0, 0.5107], ["Rb", "2a", 0.6615, 0, 0.6489], ["Sb", "2a", 0.3545, 0, 0.8389], ["Sb", "2a", 0.6599, 0, 0.1803], ["O", "2a", 0.5409, 0, 0.9578], ["O", "4b", 0.0924, 0.2802, 0.2961], ["O", "4b", 0.3745, 0.2214, 0.6922]]}}, "values": {"formation_energy_eV_per_atom": -1.685, "energy_above_hull_meV_per_atom": 14, "cohesive_energy_eV_per_atom": 3.78, "band_gap_eV": 3.15, "gap_is_direct": true, "least_direct_gap_eV": 3.15, "density_g_per_cm3": 4.64, "volume_Å3_per_atom": 24.73, "magnetic_order": "none", "formation_energy_with_spin_orbit_eV_per_atom": -1.68, "band_gap_with_spin_orbit_eV": 3.14, "least_direct_gap_with_spin_orbit_eV": 3.14, "dimensions_of_bonding": 3, "is_polar": true, "nearest_neighbours_Å": {"Sb–O": 1.91, "Rb–O": 2.76, "Cs–O": 3.06}, "neighbours": {"Cs1": "6 O (2 at 3.06, 2 at 3.17 and 2 at 3.43 Å)", "Cs2": "6 O (2 at 3.07, 2 at 3.10 and 2 at 3.13 Å)", "Rb1": "4 O (2 at 2.76 and 2 at 2.81 Å) [RbO₄ square, angles 85 to 93°]", "Rb2": "7 O at 2.87 to 3.33 Å", "Sb1 and Sb2": "3 O at 1.91 to 2.02 Å [SbO₃ trigonal pyramid]", "O1": "2 Sb at 2.00 and 2.02 Å (143° apart), 1 Rb at 2.87 Å and 2 Cs at 3.43 Å", "O2": "1 Sb at 1.91 Å, 2 Rb at 2.76 and 3.14 Å and 3 Cs (1 at 3.06, 1 at 3.10 and 1 at 3.13 Å)", "O3": "1 Sb at 1.91 Å, 3 Rb (1 at 2.81, 1 at 2.92 and 1 at 3.33 Å) and 2 Cs at 3.07 and 3.17 Å"}, "shortest_distances_of_other_pairs_Å": {"Rb–Sb": 3.63, "Cs–Rb": 3.76, "Cs–Sb": 3.81, "Sb–Sb": 3.81, "Rb–Rb": 3.83}, "lowest_mixture_of_other_formulas": [{"formula": "Cs4Sb2O5", "space_group": "Pnma", "share_of_atoms": 0.5, "formation_energy_eV_per_atom": -1.707, "structure_is_by_analogy": true}, {"formula": "Rb4Sb2O5", "space_group": "Pnma", "share_of_atoms": 0.5, "formation_energy_eV_per_atom": -1.692, "structure_is_from": "the Materials Project"}], "energy_above_that_mixture_meV_per_atom": 14}, "notes_on_the_results": {"notes": ["Through its 3 O, each Sb shares a corner with 1 Sb (Sb–O–Sb 143°). That count leaves out Cs and Rb.", "No moments survive from a start with parallel spins.", "The band gap is direct, at Γ."], "on_the_method": {"known_error": "On compounds with a large volume per atom in our tests, it missed measured formation enthalpies by 0.06 eV per atom and volumes by 1.7% on average. Its competing phases and elements may have used any of our builds. Put on one zero, their energies agreed within 0.13 meV per atom in nine of ten, but about one magnetic run in fifty ended in another state."}}, "run_times": {"relaxation_and_ground_state": ["The learned potential PET-MAD, first guess at the structure, which DFT may not use (11 atoms): 13 s on 4 vCPUs (AMD EPYC).", "r²SCAN+rVV10 single point, 2 runs (11 atoms): 5 s (24 k-points) and 12 s (36 k-points, spin-polarised) on 4 vCPUs (AMD EPYC).", "r²SCAN+rVV10 single point (11 atoms, 144 k-points): 7 s on 16 vCPUs (AMD EPYC).", "r²SCAN+rVV10 relaxation (11 atoms, 36 k-points, 6 steps): 6 s on 16 vCPUs (AMD EPYC).", "r²SCAN+rVV10 single point with band energies (11 atoms, 36 k-points, bands at 77 k-points): 10 s on 16 vCPUs (Intel Xeon).", "r²SCAN+rVV10 single point with band energies (11 atoms, 36 k-points, bands at 20 k-points): 12 s on 4 vCPUs (AMD EPYC).", "r²SCAN+rVV10+SOC single point with band energies (11 atoms, 24 k-points, bands at 12 k-points): 6 s on 16 vCPUs (AMD EPYC).", "Together these used 11 vCPU-minutes."]}}